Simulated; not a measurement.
{"formula": "La2MnFeO6", "space_group": "C2/m", "property": "Bader charges", "method": {"name": "r²SCAN+U (U = 1.7 eV on Mn and 2.5 eV on Fe), with Bader's analysis of the density", "program": "our DFT code", "known_error": "In our tests on over 100 crystals, our DFT code's and VASP's mean charges of an element differed by 0.01 e in the median, and by about 0.3 e at most, in perchlorates, where our DFT code's match a calculation with all the electrons."}, "notes": ["A Bader charge is not an oxidation state: in a salt it's usually smaller, and in an alloy it also counts how the atoms share the space.", "Our own script averages the atoms' charges, and gives any maximum of the density on a bond between two like atoms of a non-metal or metalloid to those atoms.", "The remaining notes are on the crystal's structure and ground state.", "In our tests on oxides, the gap in r²SCAN with a U missed measured ones by 0.5 eV on average, and was about as often too wide as too narrow.", "r²SCAN+U can choose the wrong magnetic order, or give one to a crystal that really has none.", "With a U, an order of the d orbitals can distort a crystal far more than it really does."], "values": {"mean_charges_e": {"La": 2.15, "Mn": 1.8, "Fe": 1.9, "O": -1.33}, "mean_basin_volumes_Å3": {"La": 17.7, "Mn": 7.6, "Fe": 7.2, "O": 12.0}}, "structure": {"cell": {"a": 9.722, "b": 5.462, "c": 5.528, "beta": 123.5}, "sites": [["La", "4i", 0.2524, 0, 0.7612], ["Mn", "2a", 0, 0, 0], ["Fe", "2d", 0, 0.5, 0.5], ["O", "4i", 0.2619, 0, 0.346], ["O", "8j", 0.0465, 0.2461, 0.8026]], "relaxed_in": "r²SCAN+U (U = 1.7 eV on Mn and 2.5 eV on Fe)", "starting_structure": "a calculated one from the Open Quantum Materials Database"}, "ground_state": {"method": "r²SCAN+U", "program": "our DFT code", "energy_above_hull_meV_per_atom": 21, "magnetic_order": "antiferromagnetic"}, "notes_on_the_results": {"notes": ["The remaining notes are on the crystal's structure and ground state.", "The crystal's relaxation began in space group R-3 with 10 atoms in the primitive cell, and didn't keep that symmetry."]}, "run_times": {"this_property": ["Our DFT code, r²SCAN+U single point with Bader charges (20 atoms, 150 k-points, spin-polarised): 39 s on 16 vCPUs (AMD EPYC)."]}}